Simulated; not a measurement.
{"formula": "KCeSiS4", "space_group": "P2_1/m", "property": "a calculation that gave no result", "of": {"calculation": "a swap", "settings": {"elements": "metals"}}, "method": {"name": "a swap, for the crystal as relaxed in r²SCAN+rVV10", "program": "dft"}, "notes": ["The remaining notes are on the crystal's structure and ground state.", "r²SCAN leaves the 4f electron of trivalent Ce at the Fermi level, which can make an insulator a metal. A partly filled 4f shell has several states in r²SCAN, and a calculation can end in one that is up to 0.1 eV per atom above the lowest.", "r²SCAN+rVV10 can choose the wrong magnetic order, or give one to a crystal that really has none."], "caution": "The crystal's structure or ground state is in some doubt; see the notes after the results.", "structure": {"cell": {"a": 6.53, "b": 6.539, "c": 8.581, "beta": 107.59}, "sites": [["K", "2e", 0.2251, 0.25, 0.4336], ["Ce", "2e", 0.2651, 0.25, 0.9468], ["Si", "2e", 0.7112, 0.25, 0.8116], ["S", "2e", 0.8952, 0.25, 0.064], ["S", "2e", 0.9071, 0.25, 0.6575], ["S", "4f", 0.501, 0.0029, 0.2288]], "relaxed_in": "r²SCAN+rVV10", "starting_structure": "a measured one from the Crystallography Open Database"}, "ground_state": {"method": "r²SCAN+rVV10", "program": "dft", "energy_above_hull_meV_per_atom": 0, "magnetic_order": "ferromagnetic", "kind_of_order_is_decided_in_this_method": false}, "notes_on_the_results": {"notes": ["It was stopped before it finished.", "The remaining notes are on the crystal's structure and ground state.", "The magnetic order is undecided, since the lowest states are too close to rank with confidence.", "Beside the open 4f shell of trivalent Ce, the gap in r²SCAN+rVV10 usually opens at the 4f levels, and one of this size was typically a third of HSE06's in our tests."]}, "run_times": {"this_calculation": ["The learned potential PET-OMat, relaxations of a supercell with an antisite pair (84 atoms, 6 defect positions): 83 s on 16 vCPUs (AMD EPYC).", "r²SCAN+rVV10 relaxation in a fixed cell, with its SCF unconverged, 6 runs (84 atoms, 9 k-points, spin-polarised): 26 to 31 min each on 16 vCPUs (AMD EPYC), summing to 2.9 h.", "r²SCAN+rVV10 single point, 2 runs (14 atoms, spin-polarised): 39 s (54 k-points) and 73 s (144 k-points) on 16 vCPUs (AMD EPYC).", "r²SCAN+rVV10 single point, 4 runs (84 atoms, 9 k-points, spin-polarised): 49 min to 2.0 h each on 32 vCPUs, summing to 5.5 h.", "r²SCAN+rVV10 relaxation in a fixed cell, 5 runs (84 atoms, 9 k-points, spin-polarised): from 2.3 h (6 steps) to 4.1 h (5 steps) on 32 vCPUs, summing to 15 h.", "r²SCAN+rVV10 relaxation in a fixed cell, unfinished (84 atoms, 9 k-points, spin-polarised): 5.0 h on 32 vCPUs (AMD EPYC).", "r²SCAN+rVV10 single point, with its SCF unconverged, 6 runs (84 atoms, spin-polarised): from 24 min (9 k-points) to 68 min (24 k-points) on 16 vCPUs (AMD EPYC), summing to 4.0 h.", "r²SCAN+rVV10 single point, unfinished, 2 runs (84 atoms, 24 k-points, spin-polarised): 5.0 h each on 32 vCPUs (Intel Xeon).", "Together these used 1234 vCPU-hours."]}}